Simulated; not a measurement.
{"formula": "Y3Ga5SnO14", "space_group": "P321", "property": "large polarons", "method": {"name": "r²SCAN, by Fröhlich's model and Feynman's solution of it, from the band masses, the Born charges and the vibrations at Γ", "program": "dft", "known_error": "In our tests on six simple semiconductors and halides, the electrons' coupling lay within 20% of the value that follows from measurements in five (listed by Devreese, arXiv:cond-mat/0004497) and was half of it in CuCl (whose measured phonon we took from memory), and holes, edges of d or f bands and compounds of Pb, Bi or Po weren't tested."}, "notes": ["The values leave out spin–orbit coupling.", "The remaining notes are on the crystal's structure and ground state.", "The gap in r²SCAN is typically 20 to 30% too narrow, by our tests."], "caution": "Some of these results are doubtful; see the notes after them.", "structure": {"cell": {"a": 7.997, "c": 5.099}, "sites": [["Y", "3e", 0.4266, 0, 0], ["Ga", "2d", "1/3", "2/3", 0.4647], ["Ga", "3f", 0.7554, 0, 0.5], ["Sn", "1a", 0, 0, 0], ["O", "2d", "1/3", "2/3", 0.8188], ["O", "6g", 0.0721, 0.2303, 0.7535], ["O", "6g", 0.1334, 0.6714, 0.2889]], "relaxed_in": "r²SCAN", "starting_structure": "a guess, made by putting other elements into another crystal's structure, and relaxing or resizing it with learned potentials"}, "values": {"electron_frohlich_coupling": null, "electron_polaron_binding_meV": null, "electron_polaron_mass_m_e": null, "hole_frohlich_coupling": null, "hole_polaron_binding_meV": null, "hole_polaron_mass_m_e": null, "mean_longitudinal_polar_phonon_meV": null}, "ground_state": {"method": "r²SCAN", "program": "dft", "energy_above_hull_meV_per_atom": 64, "magnetic_order": "none"}, "notes_on_the_results": {"notes": ["A vibration at Γ is imaginary, at 60i cm⁻¹, so the crystal would distort. That vibration's kinetic energy is 66% O and 32% Y. The model can't be solved with that vibration. ε∞, which doesn't depend on the vibrations, is 3.73."]}, "run_times": {"this_property": ["r²SCAN DFPT Γ-point phonons, permittivity and Born charges with their ground state (23 atoms, 36 k-points, further k-points of its own for the field's response): 65 s on 16 vCPUs (Intel Xeon).", "r²SCAN single point with band energies, 2 runs (23 atoms, 36 k-points): 17 s (bands at 56 k-points) and 21 s (bands at 70 k-points) on 16 vCPUs (Intel Xeon).", "r²SCAN single point with band energies, 2 runs (23 atoms, 36 k-points, bands at 11 k-points): 12 to 14 s each on 4 vCPUs (Intel Xeon).", "Together these used 29 vCPU-minutes."]}}